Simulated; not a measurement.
{"formula": "CaCdP2O7", "space_group": "P-1", "property": "electric field gradients and quadrupole couplings", "method": {"name": "r²SCAN", "program": "dft", "known_error": "In our tests on 74 crystals, 83 quadrupole couplings of various elements lay typically 10% from the measured ones, and within 25% four times in five, though small ones can be far off."}, "notes": ["The gradients are for atoms at rest. Vzz is the tensor's principal value of largest size. A coupling is the size of eQVzz/h, for the isotope's tabulated quadrupole moment Q (Stone, IAEA, INDC(NDS)-0833, 2021). A site's number counts its element's sites in the structure's order.", "The remaining notes are on the crystal's structure and ground state.", "The gap in r²SCAN is typically 20 to 30% too narrow, by our tests."], "caution": "Some of these results are doubtful; see the notes after them.", "structure": {"cell": {"a": 6.646, "b": 6.657, "c": 6.672, "alpha": 65.73, "beta": 84.23, "gamma": 87.61}, "sites": [["Ca", "2i", 0.1224, 0.3096, 0.2401], ["Cd", "2i", 0.3522, 0.7399, 0.3887], ["P", "2i", 0.1465, 0.2293, 0.7404], ["P", "2i", 0.3674, 0.8083, 0.8666], ["O", "2i", 0.0146, 0.8377, 0.3686], ["O", "2i", 0.0665, 0.3468, 0.8823], ["O", "2i", 0.2437, 0.7565, 0.7156], ["O", "2i", 0.2544, 0.0141, 0.9034], ["O", "2i", 0.3096, 0.3579, 0.5546], ["O", "2i", 0.3646, 0.6316, 0.1004], ["O", "2i", 0.421, 0.1082, 0.24]], "relaxed_in": "r²SCAN", "starting_structure": "a calculated one from the Materials Project"}, "values": {"sites": {"Ca": {"Vzz_1e21_V_per_m2": -2.43, "asymmetry": 0.95, "isotope": "43Ca", "quadrupole_coupling_size_MHz": 2.4, "highest_NQR_line_MHz": 0.463}, "Cd": {"Vzz_1e21_V_per_m2": -4.31, "asymmetry": 0.13}, "P1": {"Vzz_1e21_V_per_m2": 4.87, "asymmetry": 0.44}, "P2": {"Vzz_1e21_V_per_m2": 6.85, "asymmetry": 0.22}, "O1": {"Vzz_1e21_V_per_m2": 8.03, "asymmetry": 0.24, "Vzz_axis": "towards a neighbouring P", "isotope": "17O", "quadrupole_coupling_size_MHz": 4.97, "highest_NQR_line_MHz": 1.48}, "O2": {"Vzz_1e21_V_per_m2": 8.59, "asymmetry": 0.42, "Vzz_axis": "towards a neighbouring P", "isotope": "17O", "quadrupole_coupling_size_MHz": 5.32, "highest_NQR_line_MHz": 1.54}, "O3": {"Vzz_1e21_V_per_m2": 8.57, "asymmetry": 0.42, "Vzz_axis": "towards a neighbouring P", "isotope": "17O", "quadrupole_coupling_size_MHz": 5.3, "highest_NQR_line_MHz": 1.54}, "O4": {"Vzz_1e21_V_per_m2": 13.0, "asymmetry": 0.39, "Vzz_axis": "at 23° to its shortest bond (to P)", "isotope": "17O", "quadrupole_coupling_size_MHz": 8.05, "highest_NQR_line_MHz": 2.35}, "O5": {"Vzz_1e21_V_per_m2": 7.79, "asymmetry": 0.5, "Vzz_axis": "towards a neighbouring P", "isotope": "17O", "quadrupole_coupling_size_MHz": 4.82, "highest_NQR_line_MHz": 1.39}, "O6": {"Vzz_1e21_V_per_m2": 8.47, "asymmetry": 0.58, "Vzz_axis": "towards a neighbouring P", "isotope": "17O", "quadrupole_coupling_size_MHz": 5.25, "highest_NQR_line_MHz": 1.49}, "O7": {"Vzz_1e21_V_per_m2": 8.78, "asymmetry": 0.62, "Vzz_axis": "towards a neighbouring P", "isotope": "17O", "quadrupole_coupling_size_MHz": 5.43, "highest_NQR_line_MHz": 1.53}}}, "ground_state": {"method": "r²SCAN", "program": "dft", "energy_above_hull_meV_per_atom": 0, "magnetic_order": "none"}, "notes_on_the_results": {"notes": ["By Löwdin's projections, O2's p orbital along the axis of Vzz holds 1.56 electrons, and the two across it 1.77 each on average; O4's p orbital along the axis of Vzz holds 1.49 electrons, and the two across it 1.81 each on average; O7's p orbital along the axis of Vzz holds 1.58 electrons, and the two across it 1.79 each on average. These counts move charge from anions to cations, so they compare only between sites with like neighbours, and to about 0.03 electron. In our tests such counts followed large changes of a gradient, but not always those of about 10%.", "Where the asymmetry is near 1, Vzz's sign and axis say little."]}, "run_times": {"this_property": ["r²SCAN single point with electric field gradients (22 atoms, 150 k-points): 26 s on 16 vCPUs (Intel Xeon).", "r²SCAN single point (22 atoms, 150 k-points): 21 s on 16 vCPUs (Intel Xeon).", "Together these used 13 vCPU-minutes."]}}